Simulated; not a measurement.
{"formula": "CdBeTe2", "space_group": "Pmn2_1", "property": "relaxed structure and formation energy", "method": {"name": "r²SCAN+rVV10", "program": "dft", "known_error": "On compounds with a large volume per atom in our tests, it missed measured formation enthalpies by 0.06 eV per atom and volumes by 1.7% on average. Its competing phases and elements may have used any of our builds. Put on one zero, their energies agreed within 0.13 meV per atom in nine of ten, but about one magnetic run in fifty ended in another state."}, "notes": ["A learned potential took the relaxation's first steps, and DFT finished it. No distortion of lower symmetry was looked for, except any that an order of spins or orbitals brings, so the crystal may be unstable against one.", "The values with spin–orbit coupling rest on a further run, with no atom moved. All the others leave it out.", "The hull is built from a list of measured and predicted phases of these elements, in the same method. Most of those were relaxed by a learned potential and then loosely by DFT, which in a few left the potential's cell as it was.", "A label such as Te1 counts that element's sites, in the structure's order.", "The formation energy is relative to hcp Cd, hcp Be and trigonal Te.", "The gap in r²SCAN+rVV10 is typically 20 to 30% too narrow, by our tests.", "With spin–orbit coupling a gap in r²SCAN+rVV10 is usually too narrow, so it needn't be nearer the real one than the gap without."], "values": {"formation_energy_eV_per_atom": -0.45, "energy_above_hull_meV_per_atom": 39, "cohesive_energy_eV_per_atom": 3.01, "band_gap_eV": 1.87, "gap_is_direct": true, "least_direct_gap_eV": 1.87, "density_g_per_cm3": 5.61, "volume_Å3_per_atom": 27.85, "magnetic_order": "none", "formation_energy_with_spin_orbit_eV_per_atom": -0.441, "band_gap_with_spin_orbit_eV": 1.69, "least_direct_gap_with_spin_orbit_eV": 1.69, "dimensions_of_bonding": 3, "is_polar": true, "nearest_neighbours_Å": {"Be–Te": 2.43, "Cd–Te": 2.79}, "neighbours": {"Cd": "4 Te (2 at 2.79 and 2 at 2.81 Å) [CdTe₄ tetrahedron, angles 99 to 118°]", "Be": "4 Te (1 at 2.43, 1 at 2.46 and 2 at 2.51 Å) [BeTe₄ tetrahedron, angles 107 to 115°]", "Te1": "3 Be (1 at 2.46 and 2 at 2.51 Å) and 1 Cd at 2.81 Å", "Te2": "1 Be at 2.43 Å and 3 Cd (2 at 2.79 and 1 at 2.81 Å)"}, "lowest_mixture_of_other_formulas": [{"formula": "BeTe", "space_group": "F-43m", "share_of_atoms": 0.5, "formation_energy_eV_per_atom": -0.461, "structure_is_from": "the Materials Project"}, {"formula": "CdTe", "space_group": "F-43m", "share_of_atoms": 0.5, "formation_energy_eV_per_atom": -0.517, "structure_is_from": "the Materials Project"}], "energy_above_that_mixture_meV_per_atom": 39}, "structure": {"cell": {"a": 4.235, "b": 8.678, "c": 6.062}, "sites": [["Cd", "2a", 0, 0.1442, 0], ["Be", "2a", 0, 0.6098, -0.0005], ["Te", "2a", 0, 0.4031, 0.277], ["Te", "2a", 0, 0.8522, 0.2005]], "relaxed_in": "r²SCAN+rVV10", "before_relaxation": {"source": "a calculated one from the Alexandria database", "space_group": "Pmn2_1", "cell": {"a": 4.275, "b": 8.748, "c": 6.131}, "sites": [["Cd", "2a", 0, 0.1445, 0], ["Be", "2a", 0, 0.6088, 0.0009], ["Te", "2a", 0, 0.4042, 0.2795], ["Te", "2a", 0, 0.8506, 0.2]]}}, "notes_on_the_results": {"notes": ["Through its 4 Te, Cd shares corners with 6 Cd (Cd–Te–Cd 99 to 106°) and 6 Be. Through its 4 Te, Be shares corners with 6 Cd and 6 Be (Be–Te–Be 114 to 115°).", "Another structure of this formula, one built by analogy in space group I-42d, lies 21 meV per atom below the crystal. That structure has a formation energy of −0.471 eV per atom and 27.7 Å³ per atom, and is listed with 8 atoms in its primitive cell. On its own mesh of k-points, that structure's gap is 2.4 eV in r²SCAN+rVV10.", "No moments survive from a start with parallel spins.", "The band gap is direct, at Γ. The valence bands are as high at the zone-boundary point k = (0, 0.5, 0), to within 0.01 eV. Here k is in the reciprocal axes of the conventional cell."]}, "run_times": {"relaxation_and_ground_state": ["The learned potential PET-MAD, first guess at the structure, which DFT may not use (8 atoms): 14 s on 4 vCPUs (AMD EPYC).", "r²SCAN+rVV10 single point, 3 runs (8 atoms): from 9 s (36 k-points) to 19 s (54 k-points, spin-polarised) on 4 vCPUs (AMD EPYC), summing to 44 s.", "r²SCAN+rVV10 relaxation (8 atoms, 54 k-points, 4 steps): 16 s on 4 vCPUs (AMD EPYC).", "r²SCAN+rVV10 single point with band energies, 2 runs (8 atoms, 54 k-points): 10 s (bands at 8 k-points) and 17 s (bands at 71 k-points) on 4 vCPUs (AMD EPYC).", "r²SCAN+rVV10+SOC single point with band energies, 2 runs (8 atoms, 36 k-points): 10 s (bands at 13 k-points) and 14 s (with a search for the band edges over many further k-points) on 16 vCPUs (AMD EPYC).", "Together these used 13 vCPU-minutes."]}}